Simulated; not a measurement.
{"formula": "La3U2O10", "space_group": "P1", "property": "relaxed structure and formation energy", "method": {"name": "r²SCAN+U (U = 1 eV on uranium)", "program": "dft", "known_error": "On oxides and halides of Ce and uranium in our tests, it missed measured formation enthalpies by 0.04 eV per atom on average."}, "notes": ["A learned potential took the relaxation's first steps, and DFT finished it. No distortion of lower symmetry was looked for, except any that an order of spins or orbitals brings, so the crystal may be unstable against one.", "The values with spin–orbit coupling rest on a further run, with no atom moved and the spins started along c. All the others leave it out.", "The hull is built from a list of measured and predicted phases of these elements, in the same method. Most of those were relaxed by a learned potential and then loosely by DFT, which in a few left the potential's cell as it was.", "The energies of the metals with a U, and of O₂, F₂ and Cl₂, each have a shift that is fitted to measured formation enthalpies.", "A label such as La1 counts that element's sites, in the structure's order.", "The moments on uranium are the spins alone, without the orbital moment, which opposes the spin and is usually as large or larger. The real moments on uranium, and their order, may be quite different, or they may vanish.", "Uranium has no stable isotope, so this crystal is radioactive.", "The formation energy isn't corrected for spin–orbit coupling.", "In our tests on UO₂, CeO₂ and CeF₃, the gap in r²SCAN+U was about 1 to 3 eV too narrow (against the measured gaps in Chen and Kaltsoyannis, J. Phys. Chem. C 126, 11426, 2022; Lukens et al., Chemical Science, 2023; and Itoh et al., Journal of Luminescence, 2009).", "With spin–orbit coupling a gap in r²SCAN+U is usually too narrow, so it needn't be nearer the real one than the gap without.", "r²SCAN+U can choose the wrong magnetic order, or give one to a crystal that really has none.", "With a U, an order of the f orbitals can distort a crystal far more than it really does."], "caution": "Some of these results are doubtful; see the notes after them.", "structure": {"cell": {"a": 6.865, "b": 7.735, "c": 8.713, "alpha": 101.8, "beta": 97.37, "gamma": 106.8}, "sites": [["La", "1a", 0, 0, 0], ["La", "1a", 0.0009, 0.5015, 0.0011], ["La", "1a", 0.2024, 0.3996, 0.3967], ["La", "1a", 0.3933, 0.8004, 0.801], ["La", "1a", 0.6143, 0.2055, 0.2044], ["La", "1a", 0.8026, 0.6064, 0.6057], ["U", "1a", 0.203, 0.9062, 0.4041], ["U", "1a", 0.403, 0.3049, 0.8032], ["U", "1a", 0.6046, 0.7021, 0.204], ["U", "1a", 0.8024, 0.1016, 0.6017], ["O", "1a", 0.0498, 0.7294, 0.8472], ["O", "1a", 0.062, 0.2278, 0.8209], ["O", "1a", 0.1564, 0.6995, 0.5271], ["O", "1a", 0.1585, 0.159, 0.5475], ["O", "1a", 0.2593, 0.0967, 0.2662], ["O", "1a", 0.2758, 0.6635, 0.2477], ["O", "1a", 0.3559, 0.5473, 0.9469], ["O", "1a", 0.3631, 0.1081, 0.9394], ["O", "1a", 0.4327, 0.0382, 0.6405], ["O", "1a", 0.4434, 0.5017, 0.6641], ["O", "1a", 0.5594, 0.9687, 0.3772], ["O", "1a", 0.5614, 0.5016, 0.3407], ["O", "1a", 0.6365, 0.8987, 0.0659], ["O", "1a", 0.6416, 0.4409, 0.0431], ["O", "1a", 0.7196, 0.3464, 0.7555], ["O", "1a", 0.7425, 0.901, 0.7384], ["O", "1a", 0.8565, 0.3129, 0.4742], ["O", "1a", 0.8684, 0.8509, 0.4533], ["O", "1a", 0.9487, 0.7763, 0.1806], ["O", "1a", 0.9566, 0.273, 0.1547]], "relaxed_in": "r²SCAN+U (U = 1 eV on uranium)", "before_relaxation": {"source": "a calculated one from the Alexandria database", "space_group": "P-1", "cell": {"a": 6.869, "b": 7.779, "c": 8.729, "alpha": 101.78, "beta": 97.59, "gamma": 106.97}, "sites": [["La", "1a", 0, 0, 0], ["La", "1c", 0, 0.5, 0], ["La", "2i", 0.2001, 0.3967, 0.3957], ["La", "2i", 0.3894, 0.7981, 0.7982], ["U", "2i", 0.1998, 0.9033, 0.4029], ["U", "2i", 0.4002, 0.3032, 0.8009], ["O", "2i", 0.0465, 0.7284, 0.8469], ["O", "2i", 0.0565, 0.2269, 0.8212], ["O", "2i", 0.1454, 0.1559, 0.548], ["O", "2i", 0.149, 0.692, 0.5261], ["O", "2i", 0.258, 0.0985, 0.2648], ["O", "2i", 0.2805, 0.6577, 0.2465], ["O", "2i", 0.358, 0.5557, 0.9525], ["O", "2i", 0.363, 0.1041, 0.9363], ["O", "2i", 0.4345, 0.032, 0.631], ["O", "2i", 0.4409, 0.5018, 0.6625]]}}, "values": {"formation_energy_eV_per_atom": -3.713, "energy_above_hull_meV_per_atom": 0, "band_gap_eV": 1.11, "gap_is_direct": false, "least_direct_gap_eV": 1.13, "density_g_per_cm3": 8.23, "volume_Å3_per_atom": 14.16, "magnetic_order": "ferromagnetic", "kind_of_order_is_decided_in_this_method": false, "net_moment_μB_per_formula_unit": 1.0, "band_gap_with_spin_orbit_eV": 0.8, "dimensions_of_bonding": 3, "is_polar": true, "nearest_neighbours_Å": {"U–O": 2.07, "La–O": 2.35}, "neighbours": {"La1, La3, La4, La5 and La6": "8 O at 2.35 to 2.60 Å [LaO₈ cube]", "La2": "8 O at 2.40 to 2.54 Å [LaO₈ cube]", "U1 and U2": "8 O at 2.07 to 2.44 Å [UO₈ cube]", "U3 and U4": "8 O at 2.11 to 2.52 Å [distorted UO₈ cube]", "O1 and O20": "4 La at 2.35 to 2.40 Å", "O2, O6, O14, O15 and O19": "2 U at 2.21 to 2.34 Å and 2 La at 2.46 to 2.60 Å", "O3, O5, O8, O10, O12, O13, O16 and O17": "1 U at 2.07 to 2.13 Å and 3 La at 2.47 to 2.57 Å", "O4, O9 and O18": "3 U at 2.22 to 2.52 Å and 1 La at 2.46 to 2.50 Å", "O7": "2 U at 2.16 and 2.47 Å and 2 La at 2.48 and 2.52 Å", "O11": "3 U (1 at 2.24, 1 at 2.41 and 1 at 2.42 Å) and 1 La at 2.58 Å"}, "shortest_distances_of_other_pairs_Å": {"La–U": 3.83, "La–La": 3.84, "U–U": 3.92}, "lowest_mixture_of_other_formulas": [{"formula": "La2UO6", "space_group": "Immm", "share_of_atoms": 0.6, "formation_energy_eV_per_atom": -3.678, "structure_is_from": "the Materials Project"}, {"formula": "LaUO4", "space_group": "R-3m", "share_of_atoms": 0.4, "formation_energy_eV_per_atom": -3.758, "structure_is_from": "the Materials Project"}], "energy_above_that_mixture_meV_per_atom": -3}, "notes_on_the_results": {"notes": ["The crystal's relaxation began in space group P-1 with 30 atoms in the primitive cell, and didn't keep that symmetry.", "Through its 8 O, La1 shares edges with 8 La and 4 U. Through its 8 O, La2 shares edges with 6 La and 6 U. Through their 8 O, La3 to La6 each share edges with 7 La and 5 U. Through their 8 O, U1 and U4 each share edges with 7 La and 5 U. Through their 8 O, U2 and U3 each share edges with 8 La and 4 U.", "The formation energy is relative to double hcp La, uranium's fitted energy and O₂'s fitted energy.", "Another structure of this formula, one from the Materials Project in space group P-1, is level with the crystal, and has nearly the same volume.", "The magnetic order is undecided, since the lowest states are too close to rank with confidence.", "Occupations of the f shells' natural orbitals, out of 1 for each spin, with U = 1 eV on uranium: U1, majority 0.32, 0.25, 0.21, 0.20, 0.12, 0.11, 0.09 and minority 0.31, 0.24, 0.19, 0.16, 0.11, 0.10, 0.08; U4, majority 0.97, 0.28, 0.21, 0.15, 0.09, 0.08, 0.05 and minority 0.21, 0.15, 0.12, 0.09, 0.08, 0.05, 0.04; U2, majority 0.30, 0.24, 0.22, 0.19, 0.12, 0.11, 0.10 and minority 0.30, 0.24, 0.20, 0.16, 0.12, 0.11, 0.09; U3, majority 0.97, 0.29, 0.20, 0.13, 0.10, 0.08, 0.06 and minority 0.22, 0.15, 0.12, 0.10, 0.07, 0.06, 0.04. These 5f orbitals are found without spin–orbit coupling, which would mix them, so the real states are combinations of them.", "The electrons with a U may settle in several states, and this is the lowest that a search found in this cell. The orbitals with a U have less symmetry than the starting structure, and the atoms were free to follow.", "The band gap is indirect, from the zone-boundary point k = (0.5, 0, −0.5) to the zone-boundary point k = (0, 0.5, −0.5). Both edges of the gap belong to the majority spin. The least direct gap within one spin lies at the zone-boundary point k = (0.5, 0, −0.5). Here k is in the reciprocal axes of the conventional cell."]}, "run_times": {"relaxation_and_ground_state": ["The learned potential PET-OMat, first guess at the structure, which DFT may not use (30 atoms): 12 s on 4 vCPUs (AMD EPYC).", "r²SCAN+U single point, 33 runs (spin-polarised): from 42 s (30 atoms, 18 k-points, light settings) to 23 min (60 atoms, 60 k-points) on 16 vCPUs, summing to 2.2 h.", "r²SCAN+U single point (30 atoms, 18 k-points, light settings): 1.9 min on 4 vCPUs (Intel Xeon).", "r²SCAN+U search for the lowest filling of the orbitals, 3 runs (30 atoms, 8 k-points, spin-polarised, light settings): 2.8 to 17 min each on 4 vCPUs (Intel Xeon), summing to 29 min.", "r²SCAN+U relaxation, 2 runs (30 atoms, spin-polarised): 5.0 min (36 k-points, 2 steps) and 17 min (60 k-points, 16 steps) on 16 vCPUs.", "r²SCAN+U single point with band energies, 4 runs (30 atoms, spin-polarised): from 2.1 min (18 k-points, bands at 16 k-points) to 11 min (120 k-points, bands at 118 k-points) on 16 vCPUs, summing to 23 min.", "r²SCAN+U+SOC single point with band energies (30 atoms, 18 k-points, bands at 16 k-points): 20 min on 16 vCPUs (Intel Xeon).", "r²SCAN+U+SOC single point with band energies (30 atoms, 18 k-points, with a search for the band edges over many further k-points): 1.7 h on 32 vCPUs (Intel Xeon).", "Together these used 109 vCPU-hours."]}}